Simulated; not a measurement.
{"material": "amorphous In₁₄Ge₁₁Te₇₅", "nominal_atomic_percent": {"Ge": 11.0, "In": 14.0, "Te": 75.0}, "how_its_cells_were_made": "A learned potential (a NEP) cooled 6 melts of about 100 atoms (starting temperature 1200 K) at 0.7 K/ps, under 0.3 GPa, and another, PET-MAD, annealed them. VASP, in r²SCAN+rVV10 without spin, then relaxed each glass's atoms and volume at 0 K. The melts were cooled under a load, which was chosen to bring six trial glasses near their measured densities. So fast a quench leaves more disorder than a real glass has, and the composition may really crystallise or unmix.", "cell": "Number 5 of 6. One cell's values scatter about the glass's.", "atoms_in_the_cell": {"Ge": 11, "In": 14, "Te": 75}, "structure": {"method": "A learned potential's quench, last relaxed in r²SCAN+rVV10 by our DFT code.", "cubic_cell_side_angstrom": 15.219, "positions_angstrom": {"Ge": [[14.81, 8.73, 7.17], [7.39, 3.76, 1.5], [9.67, 0.39, 11.19], [7.89, 12.04, 10.12], [3.37, 1.48, 7.83], [4.5, 14.21, 6.39], [15.05, 7.96, 11.56], [3.81, 4.45, 10.12], [9.22, 12.33, 6.01], [10.58, 3.4, 10.08], [7.19, 10.99, 5.35]], "In": [[1.49, 12.46, 11.86], [1.34, 8.42, 2.25], [4.49, 4.08, 14.87], [3.23, 8.94, 6.71], [5.03, 12.16, 12.65], [9.76, 9.1, 3.14], [11.27, 9.14, 7.21], [12.26, 0.22, 4.27], [9.18, 13.04, 13.81], [8.09, 5.55, 12.88], [14.03, 4.47, 3.39], [7.03, 4.2, 8.73], [8.93, 13.15, 2.31], [2.23, 9.02, 10.45]], "Te": [[2.48, 2.82, 13.5], [13.97, 3.72, 14.64], [10.63, 9.5, 0.45], [4.99, 3.23, 2.26], [2.86, 6.07, 11.99], [1.26, 7.04, 15.01], [12.02, 3.0, 5.04], [8.93, 10.04, 11.51], [1.03, 1.49, 4.12], [14.92, 12.91, 2.37], [2.0, 14.43, 2.96], [1.8, 2.96, 9.32], [4.68, 11.74, 5.59], [9.54, 5.74, 6.17], [4.72, 5.81, 8.12], [11.16, 13.56, 11.84], [1.38, 11.68, 0.48], [12.66, 0.31, 1.49], [5.72, 2.8, 10.81], [1.44, 7.2, 8.23], [0.68, 3.1, 1.76], [9.11, 2.37, 2.76], [7.12, 3.18, 14.1], [5.25, 11.71, 9.6], [0.24, 5.31, 11.4], [11.15, 12.24, 0.8], [7.36, 14.3, 11.52], [3.41, 14.59, 11.99], [7.47, 14.72, 0.42], [0.64, 4.89, 5.56], [12.96, 7.12, 6.26], [7.65, 6.42, 1.82], [2.98, 10.24, 13.12], [8.69, 8.99, 8.3], [14.27, 8.36, 14.0], [13.82, 2.93, 7.21], [13.09, 6.61, 1.79], [11.66, 2.89, 1.01], [11.19, 10.88, 4.91], [13.43, 1.25, 11.11], [9.55, 1.4, 8.75], [12.57, 8.19, 10.65], [4.58, 7.38, 4.75], [10.21, 6.14, 14.63], [12.21, 5.27, 12.86], [14.42, 12.85, 13.36], [13.11, 14.05, 8.36], [13.76, 13.56, 5.74], [12.54, 4.72, 8.88], [5.09, 0.52, 4.33], [5.4, 12.86, 0.35], [0.97, 10.26, 5.56], [5.01, 6.86, 0.07], [7.4, 10.77, 13.76], [9.1, 5.62, 10.19], [9.3, 14.63, 4.7], [0.16, 15.21, 9.54], [7.69, 8.41, 5.77], [13.92, 8.97, 2.93], [1.8, 11.6, 9.24], [7.38, 10.78, 2.73], [5.03, 8.89, 9.14], [3.2, 10.47, 2.26], [5.4, 0.01, 8.64], [14.43, 0.43, 13.54], [3.1, 0.33, 14.58], [10.16, 6.18, 3.43], [2.41, 6.05, 3.58], [13.37, 10.26, 8.92], [9.87, 12.79, 8.5], [7.63, 3.68, 6.03], [1.91, 14.8, 6.75], [5.93, 7.38, 12.73], [4.47, 2.82, 5.83], [10.64, 2.52, 12.54]]}}, "density": {"method": "The volume that VASP's r²SCAN+rVV10 gave after the learned potential's quench.", "known_error": "It was about 4% under the measured density in 32 chalcogenide glasses and films.", "g_per_cm3": 5.64}, "thermal_conductivity": {"method": "Calculated by the harmonic theory of Allen and Feldman, in r²SCAN+rVV10 without spin, by our plane-wave PAW DFT code. That relaxed the cell's atoms again at its volume, to 0.003 eV/Å, and found its force constants by perturbation theory, at 300 eV and Γ. They were interpolated to 4×4×4 wavevectors. The long-ranged forces of the Born charges are left out in this cell, where the filled and empty levels at that k-point, which may be a defect's, lie within 0.5 eV, and the levels there are smeared by 0.05 eV. A mode's diffusivity sums its couplings to the others by the heat flux, and we gave that sum's delta function a Gaussian's standard deviation of 0.26 meV, which is four spacings of the lower half of the modes. The modes have Bose–Einstein statistics, and the structure is frozen at every temperature. Anharmonicity, the long free paths of sound waves, any electrons' heat and a film's interfaces are left out.", "known_error": "It usually reads low, and it failed its check on changes. For about 35 chalcogenide glasses and films at room temperature, it gave a median of about 0.75 of the measured value, and 0.6 to 1.15 for eight in ten. Most bulk selenides read about 0.7, as did Ge₂Sb₂Te₅, the best-measured film, while one laboratory's films and two Te-rich glasses mostly read high. It followed the changes among bulk Ge–Ga–Se glasses, but among like tellurides it did worse than assuming none. Other temperatures are unchecked, and many such glasses soften or crystallise below 600 K.", "at_300_k_w_per_m_k": 0.122, "along_x_y_and_z_at_300_k_w_per_m_k": [0.116, 0.115, 0.136], "by_temperature_w_per_m_k": {"100 K": 0.116, "150 K": 0.12, "200 K": 0.121, "250 K": 0.122, "300 K": 0.122, "400 K": 0.123, "500 K": 0.123, "600 K": 0.123}}, "run_times": ["r²SCAN+rVV10 relaxation, perturbation theory and Allen–Feldman sums in our DFT code (100 atoms): 2,117 s on 16 vCPUs (AMD EPYC)."]}